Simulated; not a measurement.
{"formula": "CoRuS4", "space_group": "P2_1/c", "property": "band gap", "method": {"name": "HSE06, without phonons or spin–orbit coupling", "program": "dft", "known_error": "In our tests HSE06 and r²SCAN disagreed on which magnets are half-metals, as on Co₂MnSi and Co₂FeSi, and we have no test of one spin's gap against measurement."}, "notes": ["HSE06 exaggerates a metal's splitting of the spins, and can make a half-metal of one that really has no such gap, or no moments.", "The calculation keeps the crystal's symmetry, so it could miss a gap that needs orbitals or charges to order, or atoms to pair.", "The remaining notes are on the crystal's structure and ground state.", "Without a U, r²SCAN can turn an insulating sulfide or selenide with moments into a metal, as r²SCAN did GaV₄S₈ in our tests, though most such metals had no gap in HSE06 either.", "r²SCAN can give a metal moments that are too large, or that the real one lacks, and can choose the wrong order."], "values": {"band_gap_eV": 0.0, "gap_of_one_spin_eV": 2.31}, "structure": {"cell": {"a": 5.559, "b": 5.601, "c": 5.617, "beta": 90.64}, "sites": [["Co", "2a", 0, 0, 0], ["Ru", "2d", 0.5, 0, 0.5], ["S", "4e", 0.1077, 0.1111, 0.6082], ["S", "4e", 0.3866, 0.6097, 0.6098]], "relaxed_in": "r²SCAN", "starting_structure": "a calculated one from the Materials Project"}, "ground_state": {"method": "r²SCAN", "program": "dft", "energy_above_hull_meV_per_atom": 15, "band_gap_eV": 0.0, "magnetic_order": "ferromagnetic"}, "notes_on_the_results": {"notes": ["It is a half-metal in HSE06: the minority spin has a gap of 2.31 eV, with the Fermi level about 1.6 eV above the gap's lower edge.", "In r²SCAN it is a half-metal too."]}, "run_times": {"this_property": ["HSE06 single point with band energies, 2 runs (12 atoms, 90 k-points, bands at 11 k-points, spin-polarised): 6.3 to 7.5 min each on 16 vCPUs (AMD EPYC).", "PBEsol+U single point, 2 runs (12 atoms, 3×3×3 k-mesh, spin-polarised): 8 to 9 s each on 4 vCPUs (AMD EPYC).", "PBEsol+U search for the lowest filling of the orbitals (12 atoms, 3×3×3 k-mesh, spin-polarised, light settings): 14 s on 4 vCPUs (AMD EPYC).", "Together these used 3.7 vCPU-hours."]}}